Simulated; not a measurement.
{"material": "amorphous Hf₇₀Al₃₀ oxynitride with 32% N", "nominal_atomic_percent": {"Al": 11.56, "Hf": 26.98, "N": 19.67, "O": 41.79}, "how_its_cells_were_made": "The learned potential PET-MAD-S 1.6 cooled 6 melts of about 100 atoms (starting temperature 4000 to 4500 K) at 87 to 99 K/ps, with its pressure corrected to DFT's, to 45% of their starting temperature, and then to 300 K in a few ps. VASP, in r²SCAN+rVV10 without spin, then relaxed each glass's atoms and volume at 0 K. Springs kept the hot anions from pairing. So fast a quench leaves more disorder than a real glass has, and the composition may really crystallise or unmix.", "cell": "Number 3 of 6. One cell's values scatter about the glass's.", "atoms_in_the_cell": {"Al": 12, "Hf": 27, "N": 20, "O": 42}, "structure": {"method": "A learned potential's quench, last relaxed in r²SCAN+rVV10 by our DFT code.", "cubic_cell_side_angstrom": 10.583, "positions_angstrom": {"Al": [[7.18, 5.06, 3.53], [4.08, 0.2, 9.53], [6.3, 6.84, 5.95], [3.94, 5.29, 7.43], [3.15, 4.73, 2.25], [7.92, 1.89, 2.75], [2.67, 0.51, 4.29], [8.56, 10.28, 0.39], [6.57, 1.99, 10.15], [9.07, 1.42, 8.57], [5.27, 3.84, 4.88], [9.15, 3.56, 0.37]], "Hf": [[4.78, 7.13, 2.91], [1.34, 2.44, 1.37], [6.45, 10.11, 7.7], [10.05, 4.11, 3.31], [4.86, 2.25, 2.34], [9.21, 8.64, 5.86], [1.1, 7.28, 7.42], [8.98, 7.38, 8.85], [3.81, 4.27, 10.12], [1.0, 10.33, 8.81], [5.82, 7.2, 8.85], [5.83, 10.0, 4.42], [7.12, 4.25, 8.35], [2.32, 10.04, 1.45], [5.86, 9.31, 0.66], [0.3, 1.93, 5.85], [3.62, 8.63, 6.21], [1.42, 7.57, 3.78], [7.59, 2.15, 5.67], [2.27, 4.42, 4.74], [6.64, 5.4, 0.69], [10.24, 10.39, 3.26], [3.81, 2.02, 7.08], [8.87, 7.26, 2.11], [3.16, 7.46, 10.29], [0.64, 5.79, 0.44], [9.44, 5.39, 6.14]], "N": [[7.87, 0.93, 7.29], [2.31, 1.76, 5.64], [4.11, 6.09, 9.1], [0.36, 4.03, 5.37], [1.5, 0.88, 2.84], [3.33, 2.98, 1.14], [10.2, 8.76, 7.77], [2.95, 6.17, 3.66], [0.31, 7.16, 5.46], [8.26, 2.74, 9.58], [2.62, 5.7, 0.75], [8.52, 4.99, 1.45], [2.65, 9.21, 4.47], [7.48, 5.93, 9.39], [8.25, 3.8, 6.67], [6.71, 3.27, 3.64], [4.74, 9.06, 9.44], [5.82, 3.79, 10.07], [8.1, 6.99, 6.47], [1.43, 3.97, 2.85]], "O": [[7.93, 8.74, 1.0], [5.23, 7.91, 4.77], [9.65, 0.1, 9.7], [1.97, 9.17, 10.22], [7.42, 8.66, 8.79], [2.21, 9.04, 7.54], [4.35, 0.8, 3.64], [5.46, 8.05, 7.09], [3.34, 3.63, 8.3], [1.43, 6.81, 9.41], [3.84, 4.17, 6.03], [5.76, 5.52, 7.28], [0.75, 8.96, 2.27], [4.27, 0.31, 0.77], [10.17, 5.91, 7.98], [1.39, 0.85, 0.15], [4.73, 10.45, 6.32], [5.71, 9.1, 2.65], [9.75, 7.24, 0.15], [7.23, 9.46, 5.82], [8.78, 5.47, 4.14], [5.61, 2.51, 6.1], [3.51, 8.28, 1.64], [5.68, 7.26, 0.44], [2.81, 0.8, 8.46], [7.19, 0.75, 3.98], [6.93, 6.62, 2.61], [2.97, 6.61, 6.64], [4.94, 5.19, 1.92], [6.64, 1.97, 1.4], [0.32, 3.86, 10.58], [10.31, 10.56, 5.25], [9.31, 2.23, 4.27], [0.16, 6.35, 2.44], [5.92, 5.52, 4.72], [3.94, 3.55, 3.67], [9.2, 8.58, 3.68], [5.33, 1.27, 8.75], [9.6, 2.68, 1.86], [7.0, 0.19, 10.27], [8.86, 0.41, 1.97], [0.12, 1.5, 7.8]]}}, "density": {"method": "The volume that VASP's r²SCAN+rVV10 gave after the learned potential's quench.", "known_error": "It was 4% from the measured density (root mean square) in 45 oxide glasses and dense films.", "g_per_cm3": 8.54}, "thermal_conductivity": {"method": "Calculated by the harmonic theory of Allen and Feldman, in r²SCAN+rVV10 without spin, by our plane-wave PAW DFT code. That relaxed the cell's atoms again at its volume, to 0.003 eV/Å, and found its force constants by perturbation theory, at 500 eV and Γ. They were interpolated to 4×4×4 wavevectors, with the long-ranged forces of the Born charges. A mode's diffusivity sums its couplings to the others by the heat flux, and we gave that sum's delta function a Gaussian's standard deviation of 1.3 meV, which is four spacings of the lower half of the modes. The modes have Bose–Einstein statistics, and the structure is frozen at every temperature. Anharmonicity, the long free paths of sound waves, any electrons' heat and a film's interfaces are left out.", "known_error": "It usually reads low, and it failed its check on films. For about 55 bulk oxide glasses at room temperature, it gave a median 0.8 of the measured value, and 0.65 to 1.1 for eight in ten. About a quarter of those were measured as diffusivities, which we multiplied by our own heat capacities. For 19 oxide and nitride films the median was 0.8 too, but that range was 0.5 to 1.6, and it predicted the changes between one laboratory's films no better than assuming none. In–Zn and In–Ga–Zn oxides read 0.45 to 0.75, and no oxide of Hf or Zr could be checked. Other temperatures are nearly unchecked, and the cold values can be much lower still, as Si₃N₄'s was at 100 K.", "at_300_k_w_per_m_k": 0.807, "along_x_y_and_z_at_300_k_w_per_m_k": [0.812, 0.79, 0.819], "by_temperature_w_per_m_k": {"100 K": 0.369, "150 K": 0.522, "200 K": 0.645, "250 K": 0.738, "300 K": 0.807, "400 K": 0.895, "500 K": 0.946, "600 K": 0.976}}, "dielectric_response": {"method": "Perturbation theory in r²SCAN+rVV10 by our DFT code, on a shifted 2×2×2 mesh, with the ions' part from the harmonic modes at Γ. One soft mode can dominate that part in a cell.", "known_error": "These weren't themselves checked against measurements. In 356 oxide cells both constants were a median 2% above those of a method in VASP, whose static constant erred by about 25% against measured oxides. That one was 1.6 to 1.8 times too high for five of nine films with much La or Zr, and only 0.4 to 0.6 of the four highest measured constants, those of Nb₂O₅, SrTa₂O₆, LaLuO₃ and a bismuth borate.", "electronic_dielectric_constant": 5.07, "static_dielectric_constant": 21.6, "mean_born_charges_e": {"Al": 2.95, "Hf": 4.88, "N": -3.09, "O": -2.5}}, "run_times": ["r²SCAN+rVV10 relaxation, perturbation theory with a field and Allen–Feldman sums in our DFT code (101 atoms): 775 s on 16 vCPUs (AMD EPYC)."]}